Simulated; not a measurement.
{"formula": "AuAlS2", "space_group": "R-3m", "property": "band gap under pressure", "method": {"name": "r²SCAN, from cells of slightly less and more volume with the shape and atoms relaxed, at 0 K", "program": "dft", "known_error": "In our tests of r²SCAN on nine mostly stiff crystals without moments, the gap's dE/d ln V was on average 1.0 eV from the measured one and its dE/dP 7 meV per GPa, though a soft crystal's error per GPa can be many times that."}, "notes": ["The slopes leave out spin–orbit coupling, which can change them.", "The remaining notes are on the crystal's structure and ground state.", "The gap in r²SCAN is typically 20 to 30% too narrow, by our tests."], "values": {"gap_slope_with_pressure_meV_per_GPa": -31.2, "gap_slope_with_log_volume_eV": 2.44, "least_direct_gap_slope_with_log_volume_eV": 1.35, "hydrostatic_bulk_modulus_GPa": 78.2}, "structure": {"cell": {"a": 3.541, "c": 21.426}, "sites": [["Au", "3a", 0, 0, 0], ["Al", "3b", 0, 0, 0.5], ["S", "6c", 0, 0, 0.1074]], "relaxed_in": "r²SCAN", "starting_structure": "a calculated one from the Open Quantum Materials Database"}, "ground_state": {"method": "r²SCAN", "program": "dft", "energy_above_hull_meV_per_atom": 0, "band_gap_eV": 2.0, "band_gap_with_spin_orbit_eV": 1.93, "magnetic_order": "none"}, "notes_on_the_results": {"notes": ["With 2% less and more volume (steps of 0.02 in ln V), and the shape and atoms relaxed, the pressure changes by +1.63 and −1.50 GPa, which is a bulk modulus of 78.2 GPa. Each 1% of volume changes a by 0.46% and c by 0.09%.", "The r²SCAN gap changes by −52 meV when squeezed and by +46 meV when stretched, so dE/d ln V is 2.44 eV and dE/dP is −31.2 meV per GPa.", "The least direct gap changes by −29 meV when squeezed and by +25 meV when stretched, so its dE/d ln V is 1.35 eV and its dE/dP is −17.2 meV per GPa."]}, "run_times": {"this_property": ["r²SCAN relaxation in a fixed cell, 5 runs (4 atoms, 578 k-points): from 7 s (1 step) to 12 s (3 steps) on 4 vCPUs (AMD EPYC), summing to 43 s.", "r²SCAN single point with band energies, 3 runs (4 atoms, 196 k-points, bands at 38 k-points): 5 s each on 4 vCPUs (AMD EPYC), summing to 15 s.", "Together these used 3.9 vCPU-minutes."]}}